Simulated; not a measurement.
{"formula": "HgCdO2", "space_group": "R-3m", "property": "infrared spectrum", "method": {"name": "r²SCAN, from the harmonic vibrations at Γ and the Born charges", "program": "dft", "known_error": "In our tests of r²SCAN on 200 measured infrared and Raman lines of 41 crystals, half of the frequencies were within 1.6% and nine in ten within 7%, soft ones worst, but no intensity was compared with a measurement."}, "notes": ["By symmetry, the optical modes are A1g + Eg, seen in Raman spectra alone; and 2A2u + 2Eu, seen in infrared spectra alone.", "Only a few kinds of bond are examined in naming a mode's motion, so it may also stretch others.", "The lines are at their harmonic, transverse frequencies. Stability away from Γ wasn't calculated. Intensities are areas, averaged over directions and for a mole of the formula as it's written. A relative one has the largest as 100, and is null where symmetry forbids the line. Brackets give the direction of the field that is absorbed. Only the main shares of the kinetic energy are given.", "The values leave out spin–orbit coupling.", "The remaining notes are on the crystal's structure and ground state.", "The gap of an oxide of Zn, Cd, In or tetravalent Sn in r²SCAN is often half the real one."], "values": {"infrared_active_lines": 4, "strongest_line_cm-1": 599, "its_intensity_km_per_mol": 1095, "total_intensity_km_per_mol": 1763, "highest_polar_longitudinal_frequency_cm-1": 706, "lines": [{"frequency_cm-1": 87, "symmetry": "Eu (⊥ c)", "relative_intensity": 0, "raman_active": false, "kinetic_energy": "Cd 56%, Hg 40%"}, {"frequency_cm-1": 177, "symmetry": "A2u (∥ c)", "relative_intensity": 7, "raman_active": false, "kinetic_energy": "Cd 67%, Hg 29%"}, {"frequency_cm-1": 217, "symmetry": "Eg", "relative_intensity": null, "raman_active": true, "kinetic_energy": "O 100%", "motion": "turns HgO₂ groups"}, {"frequency_cm-1": 298, "symmetry": "Eu (⊥ c)", "relative_intensity": 53, "raman_active": false, "kinetic_energy": "O 87%", "motion": "bends HgO₂ groups"}, {"frequency_cm-1": 599, "symmetry": "A2u (∥ c)", "relative_intensity": 100, "raman_active": false, "kinetic_energy": "O 87%", "motion": "stretches Hg–O antisymmetrically"}, {"frequency_cm-1": 651, "symmetry": "A1g", "relative_intensity": null, "raman_active": true, "kinetic_energy": "O 100%", "motion": "stretches Hg–O symmetrically"}]}, "structure": {"cell": {"a": 3.49, "c": 18.682}, "sites": [["Hg", "3a", 0, 0, 0], ["Cd", "3b", 0, 0, 0.5], ["O", "6c", 0, 0, 0.1057]], "relaxed_in": "r²SCAN", "starting_structure": "a calculated one from the Materials Project"}, "ground_state": {"method": "r²SCAN", "program": "dft", "energy_above_hull_meV_per_atom": 0, "magnetic_order": "none"}, "notes_on_the_results": {"notes": ["The Born charges, as means over directions and each element's atoms, are 1.30 for Hg, 2.55 for Cd and −1.92 for O. A line's dipole needn't follow from the mean Born charges, since their principal values run from 0.37 to 3.15 for Hg and from −2.95 to −1.41 for O."]}, "run_times": {"this_property": ["r²SCAN DFPT Γ-point phonons, permittivity and Born charges with their ground state (4 atoms, 432 k-points, 1,372-point k-mesh for the density and further k-points of its own for the field's response): 41 s on 16 vCPUs (AMD EPYC)."]}}